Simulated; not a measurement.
{"formula": "Hg5TeS4", "space_group": "P3m1", "property": "vacancy", "of": {"defect": "Te vacancy", "site": ["Te", "1a", 0, 0, 0.6558], "charge": 0}, "method": {"name": "r²SCAN+rVV10 supercell, relaxed in a fixed cell", "program": "dft", "known_error": "In 25 pure metals the vacancy's energy was 0.3 eV from the measured one on average and up to 1.1 eV off; no alloy or metallic compound was checked, and of magnetic compounds only two oxides, whose O vacancies were 0.3 and 0.9 eV too high."}, "notes": ["It is in a supercell of 80 atoms that repeats every 8.5 Å.", "Its cell was run without spin, so no moment was looked for.", "In the compound the chemical potential of Te is at most its element's, and wherever it is lower, the vacancy costs less by as much.", "An element's sites are numbered in the order in which the structure lists them.", "The values leave out spin–orbit coupling."], "caution": "The crystal's structure or ground state is in some doubt; see the notes after the results.", "values": {"formation_energy_with_its_atom_put_in_its_element_eV": 0.63, "the_same_with_no_atom_moved_eV": 2.3, "element_as": "trigonal Te (space group P3_121)", "change_of_net_moment_muB": null}, "structure": {"cell": {"a": 4.249, "c": 34.92}, "sites": [["Hg", "1a", 0, 0, 0], ["Hg", "1a", 0, 0, 0.1915], ["Hg", "1a", 0, 0, 0.3826], ["Hg", "1a", 0, 0, 0.5746], ["Hg", "1a", 0, 0, 0.7882], ["Hg", "1b", "1/3", "2/3", 0.0958], ["Hg", "1b", "1/3", "2/3", 0.2871], ["Hg", "1b", "1/3", "2/3", 0.4782], ["Hg", "1b", "1/3", "2/3", 0.6926], ["Hg", "1b", "1/3", "2/3", 0.9052], ["Te", "1a", 0, 0, 0.6558], ["Te", "1a", 0, 0, 0.8685], ["S", "1a", 0, 0, 0.0732], ["S", "1a", 0, 0, 0.2651], ["S", "1a", 0, 0, 0.4566], ["S", "1b", "1/3", "2/3", 0.1692], ["S", "1b", "1/3", "2/3", 0.3609], ["S", "1b", "1/3", "2/3", 0.5523], ["S", "1b", "1/3", "2/3", 0.7646], ["S", "1b", "1/3", "2/3", 0.9771]], "relaxed_in": "r²SCAN+rVV10", "starting_structure": "a calculated one from the Alexandria database"}, "ground_state": {"method": "r²SCAN+rVV10", "program": "dft", "energy_above_hull_meV_per_atom": 63, "magnetic_order": "none"}, "notes_on_the_results": {"notes": ["Of the sites that DFT relaxed, the cheapest is Te1.", "Relaxing moves the nearest atoms: 4 Hg by between 0.84 Å inwards and 0.41 Å outwards. The distances that shorten by 0.4 Å or more, to under 3.6 Å, are 3 Hg–Hg from 4.25 to 2.91 Å and 1 Hg–S from 4.12 to 3.58 Å.", "A learned potential (PET-OMat) gave DFT its first guesses. It finds the crystal itself ready to distort, which may be its own error, so it didn't look for other minima, and one may be lower. From the undistorted crystal, DFT reached the same energy. Also relaxed: Te2, 0.05 eV higher (its largest move is Hg's 0.81 Å and its shortest new contact is Hg–Hg at 2.92 Å).", "The remaining notes are on the crystal's structure and ground state.", "The ground state's bands, in r²SCAN+rVV10, touch or overlap only slightly, and that functional can close a real gap."]}, "run_times": {"this_property": ["The learned potential PET-OMat, relaxations of a supercell with a vacancy (79 atoms, 2 defect positions): 76 s on 16 vCPUs (AMD EPYC).", "r²SCAN+rVV10 relaxation in a fixed cell, 2 runs (79 atoms, 16 k-points): 7 s (7 steps) and 8 s (9 steps) on one H100 GPU.", "r²SCAN+rVV10 relaxation in a fixed cell, 3 runs (16 k-points): from 57 s (79 atoms, 6 steps) to 91 s (79 atoms, 9 steps) on 16 vCPUs (AMD EPYC), summing to 3.9 min.", "r²SCAN+rVV10 single point, 4 runs: from 40 s (20 atoms, 392 k-points) to 2.4 min (79 atoms, 98 k-points) on 16 vCPUs (AMD EPYC), summing to 5.9 min.", "r²SCAN+rVV10 single point (20 atoms, 64 k-points): 34 s on 4 vCPUs (Intel Xeon 6975P-C).", "r²SCAN+rVV10 single point (79 atoms, 16 k-points): 4 s on one H100 GPU.", "Together these used 3.0 vCPU-hours and 19 s of an H100.", "Its runs, timed or not, include those on the perfect crystal, but not any shared ones behind its element's energy."]}}